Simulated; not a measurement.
{"formula": "SrIn2O4", "space_group": "Fd-3m", "property": "spin–orbit splittings at the band edges", "method": {"name": "r²SCAN with spin–orbit coupling", "program": "dft", "known_error": "In our tests on 11 semiconductors with no atom heavier than tellurium, r²SCAN's split-off energies were typically 5% under the measured ones (in Carrier and Wei, arXiv:cond-mat/0403409), while its gaps are usually too narrow, and its spin splittings have had only one test against measurement (Sakano et al., arXiv:1205.3005)."}, "notes": ["The bands, and so the gap, were made self-consistent with spin–orbit coupling, with no atom moved.", "The crystal has an inversion, which with time reversal keeps every level twofold, so no band's spins are split.", "The remaining notes are on the crystal's structure and ground state.", "The gap of an oxide of Zn, Cd, In or tetravalent Sn in r²SCAN is often half the real one."], "structure": {"origin_choice": 2, "cell": {"a": 9.471}, "sites": [["Sr", "8a", 0.125, 0.125, 0.125], ["In", "16d", 0.5, 0.5, 0.5], ["O", "32e", 0.2681, 0.2681, 0.2681]], "relaxed_in": "r²SCAN", "starting_structure": "a calculated one from the Alexandria database"}, "values": {"r²SCAN_gap_without_the_coupling_eV": 2.39, "r²SCAN_gap_with_the_coupling_eV": 2.38, "valence_top_at": "L", "conduction_bottom_at": "Γ", "valence_spin_splitting_meV": 0, "valence_spin_splitting_coefficient_α_eV_Å": 0, "conduction_spin_splitting_meV": 0, "conduction_spin_splitting_coefficient_α_eV_Å": 0}, "measured": ["Measured on SrIn2O4 (orthorhombic, Pnma): band gap 3.67 eV (powder, diffuse reflectance).", "Measured on SrIn2O4 (orthorhombic, Pnma): band gap 3.8 eV (powder, UV-vis diffuse reflectance).", "Measured on SrIn2O4 (tunnel structure, Pnma): band gap 3.6 eV."], "ground_state": {"method": "r²SCAN", "program": "dft", "energy_above_hull_meV_per_atom": 60, "magnetic_order": "none"}, "notes_on_the_results": {"notes": ["Without the coupling, neither edge is a threefold level that lies clear of the other bands, so no split-off energy is given.", "The remaining notes are on the crystal's structure and ground state.", "The crystal lies 60 meV per atom above another structure of this formula, a measured one (COD 2002261) in space group Pnma."]}, "run_times": {"this_property": ["r²SCAN+SOC single point with band energies (14 atoms, 4×4×4 k-mesh, with a search for the band edges over many further k-points): 13 s on 16 vCPUs (AMD EPYC)."]}}